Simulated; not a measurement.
{"formula": "BaSrCuGe3", "space_group": "Fmmm", "property": "optical response and colour of a metal", "method": {"name": "r²SCAN", "program": "dft", "known_error": "In our tests on 21 metals, its reflectance near 633 nm missed the measured one by 4 percentage points in the median, but by 19 to 28 in copper, TiN and AuAl₂, and in an earlier test by 38 in VN."}, "notes": ["The spectrum is that of independent particles, without local fields or spin–orbit coupling. The free electrons' damping isn't calculated, but taken as 0.1 eV. The transitions between bands are smeared by 0.1 eV, and their lifetimes, which would smooth peaks and dips, are left out.", "A reflectance is a flat surface's at normal incidence, and the colour is that of its mirror reflection in daylight. They and ε are means over polarisations. The film is free-standing and has that mean ε, and the sunlight is AM1.5G. The sphere is far smaller than the wavelength, and a value for a range is a mean over photon energy.", "The lowest plasmon is taken as the first energy at which ε₁ rises through zero with an ε₂ under 2, or under 5 if that zero is sharp. The strongest peak of energy loss can lie far higher. Over 8 eV ε₁ often grazes zero, so the plasmon can be many eV wide, and another zero could have counted. Its energy hasn't been tested against measurement."], "structure": {"cell": {"a": 8.552, "b": 9.698, "c": 14.682}, "sites": [["Ba", "8h", 0, 0.2438, 0], ["Sr", "8f", 0.25, 0.25, 0.25], ["Cu", "8i", 0, 0, 0.333], ["Ge", "8i", 0, 0, 0.1722], ["Ge", "16n", 0.2442, 0, 0.4135]], "relaxed_in": "r²SCAN", "starting_structure": "a calculated one from the Open Quantum Materials Database"}, "values": {"unscreened_plasma_energy_of_free_electrons_eV": 1.66, "least_unscreened_plasma_energy_over_polarisations_eV": 1.27, "polarisation_of_plasmon_and_onset": "along c", "lowest_plasmon_eV": 11.86, "interband_onset_eV": null, "reflectance_percent": {"450 nm": 43, "550 nm": 43, "633 nm": 42, "650 nm": 42}, "permittivity_at_633_nm": {"ε1": 7.8, "ε2": 15}, "interband_ε2": {"0.5 eV": 18, "0.75 eV": 19, "1 eV": 13, "1.25 eV": 14, "1.5 eV": 14, "2 eV": 15, "3 eV": 13, "5 eV": 6.5}, "colour_CIELAB": {"L*": 71, "a*": -1, "b*": 0, "C*": 1}, "sunlight_absorbed_by_an_opaque_piece_percent": 57, "daylight_through_a_10_nm_film_percent": 30, "width_of_hyperbolic_range_eV": 0.0, "absorption_of_a_small_sphere_in_water_um2_per_um3": {"400 to 700 nm": 12, "700 to 1350 nm": 5.1}, "mean_interband_ε2_from_800_to_2500_nm": 15}, "ground_state": {"method": "r²SCAN", "program": "dft", "energy_above_hull_meV_per_atom": 0, "magnetic_order": "none"}, "notes_on_the_results": {"notes": ["The free electrons' plasma energy is 1.66 eV (1.7 along a, 1.3 along b and 2.0 along c). The plasmon is given for light polarised along c, where the crystal conducts best. That polarisation's ε₁ first rises through zero at 0.36 eV, but with an ε₂ of 32 that is too damped to count as a plasmon. The lowest zero that is sharp, or has little loss, is the plasmon at 11.86 eV.", "Up to 8 eV, the mean ε₂ of the transitions between bands has a local peak of 16 at 1.8 eV. For light polarised along c, the ε₂ of the transitions between bands is already over 1 at 0.3 eV, the lowest energy that is looked at, so no onset is given. A clear window, in which it stays under 1 just above the plasmon, is looked for only where the plasmon lies under 5 eV.", "At 633 nm, by axis, ε is 7.5 + 20i along a, 7.0 + 4.1i along b and 9.1 + 21i along c. Depending on the polarisation, it reflects 50% along a, 25% along b and 50% along c, a contrast of 25 points.", "The absorption of a small sphere of it in water has no strong, clear peak between 0.5 and 5 eV, but rises to 68 μm² per μm³ by 5 eV. The sphere's plasmon needs ε₁ near −3.5 and a small ε₂.", "From 3.08 eV to 6.08 eV, ε₁ is negative for one polarisation and positive for another, and that is the widest of several such stretches. But to count as hyperbolic it has to be larger in size than ε₂ in both, and no such range is 0.05 eV wide. Within that stretch it comes nearest at 5.12 eV, where ε is −2.6 + 6.5i along a, 3.7 + 7.5i along b and −2.8 + 5.7i along c."]}, "run_times": {"this_property": ["r²SCAN single point with independent-particle optics (12 atoms, 180 k-points, 186 bands, k·p interpolation between the k-points): 2.9 min on 4 vCPUs (AMD EPYC)."]}}